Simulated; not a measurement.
{"formula": "C12H8Ag2N8O6", "space_group": "C2/c", "property": "relaxed structure and formation energy", "method": {"name": "r²SCAN+rVV10", "program": "dft", "known_error": "On molecular and organic crystals with hydrogen in our tests, none with a Hubbard U, it put 14 formation energies 0.1 eV per atom below their measured enthalpies, and made volumes 5% too small, on average. Its competing phases and elements may have used any of our builds. Put on one zero, their energies agreed within 0.13 meV per atom in nine of ten, but about one magnetic run in fifty ended in another state."}, "notes": ["The hull is built from a list of measured and predicted phases of these elements, in the same method. Most of those were relaxed by a learned potential and then loosely by DFT, which in a few left the potential's cell as it was.", "In our tests the cohesive energies of 22 transition metals missed by 0.4 eV per atom on average, and a compound carries its elements' errors in proportion.", "The formation energy leaves out zero-point energy, which matters with so much hydrogen.", "An organic compound can lie far above the hull and still keep, since its bonds change only over high barriers.", "The groups are judged by their atoms' distances, and leave out bonds to metals.", "A label such as C1 counts that element's sites, in the structure's order.", "The formation energy is relative to fcc Ag, graphite, O₂ molecules, N₂ molecules and H₂ molecules.", "Our list of phases has no other structure of this formula, so none was compared.", "r²SCAN+rVV10 puts Cu's and Ag's filled d levels too high, so such a compound's gap is typically 0.6 to 1.1 eV too narrow, and can close."], "structure": {"cell": {"a": 10.65, "b": 9.793, "c": 14.154, "beta": 92.88}, "sites": [["Ag", "8f", 0.0988, 0.0597, 0.3874], ["C", "8f", 0.0549, 0.3033, 0.0412], ["C", "8f", 0.0575, 0.3621, 0.7744], ["C", "8f", 0.1106, 0.2357, 0.7985], ["C", "8f", 0.1514, 0.3975, 0.0353], ["C", "8f", 0.1722, 0.1836, 0.1529], ["C", "8f", 0.2302, 0.2222, 0.8538], ["O", "8f", 0.1427, 0.1009, 0.5715], ["O", "8f", 0.1793, 0.3579, 0.3515], ["O", "8f", 0.2051, 0.3101, 0.5941], ["N", "8f", 0.0546, 0.1171, 0.7742], ["N", "8f", 0.0657, 0.1966, 0.1003], ["N", "8f", 0.223, 0.1831, 0.6046], ["N", "8f", 0.2411, 0.1153, 0.9129], ["H", "8f", 0.0306, 0.31, 0.5036], ["H", "8f", 0.1048, 0.4563, 0.7954], ["H", "8f", 0.1449, 0.4825, 0.9862], ["H", "8f", 0.1803, 0.0966, 0.2002]], "relaxed_in": "r²SCAN+rVV10", "before_relaxation": {"source": "a measured one from the Crystallography Open Database", "space_group": "C2/c", "cell": {"a": 10.804, "b": 9.887, "c": 14.46, "beta": 94.03}, "sites": [["Ag", "8f", 0.0964, 0.0622, 0.3905], ["C", "8f", 0.0571, 0.3038, 0.0408], ["C", "8f", 0.0572, 0.3606, 0.7748], ["C", "8f", 0.1092, 0.2345, 0.7985], ["C", "8f", 0.1528, 0.3968, 0.0356], ["C", "8f", 0.1747, 0.1859, 0.1529], ["C", "8f", 0.2296, 0.2202, 0.8542], ["O", "8f", 0.1425, 0.1013, 0.5735], ["O", "8f", 0.1786, 0.3584, 0.3535], ["O", "8f", 0.2048, 0.3087, 0.5957], ["N", "8f", 0.0548, 0.117, 0.7748], ["N", "8f", 0.0674, 0.1997, 0.0999], ["N", "8f", 0.2232, 0.1827, 0.6048], ["N", "8f", 0.24, 0.1147, 0.9125], ["H", "8f", 0.0167, 0.3142, 0.4983], ["H", "8f", 0.0986, 0.4425, 0.7919], ["H", "8f", 0.1419, 0.4709, 0.994], ["H", "8f", 0.1851, 0.1125, 0.195]]}}, "values": {"formation_energy_eV_per_atom": -0.024, "energy_above_hull_meV_per_atom": 487, "cohesive_energy_eV_per_atom": 4.83, "band_gap_eV": 1.36, "gap_is_direct": false, "least_direct_gap_eV": 1.4, "density_g_per_cm3": 2.6, "volume_Å3_per_atom": 10.24, "magnetic_order": "none", "covalent_groups_of_non_metals_per_formula_unit": {"C12H8N6": 1, "NO3": 2}, "dimensions_of_bonding": 3, "is_polar": false, "nearest_neighbours_Å": {"C–H": 1.08, "O–N": 1.25, "N–N": 1.32, "C–N": 1.33, "Ag–N": 2.22}, "neighbours": {"Ag": "3 N (1 at 2.22, 1 at 2.30 and 1 at 2.39 Å) and 2 O at 2.45 and 2.65 Å [2 more O at 3.09 Å]", "C1, C4 and C5": "1 H at 1.08 Å, 1 N at 1.33 to 1.34 Å and 1 C at 1.39 to 1.40 Å (N–C–C 121 to 122°)", "C2": "1 H at 1.09 Å and 2 C at 1.38 and 1.40 Å (C–C–C 118°)", "C3 and C6": "1 N at 1.34 Å and 2 C at 1.40 to 1.47 Å", "O1 and O3": "1 N at 1.25 to 1.27 Å and 1 Ag at 2.45 to 2.65 Å (N–O–Ag 112 to 123°)", "O2": "1 N at 1.25 Å", "N1": "1 N at 1.32 Å, 1 C at 1.34 Å (N–N–C 120°) and 1 Ag at 2.39 Å", "N2 and N4": "2 C at 1.33 to 1.34 Å (117 to 118° apart) and 1 Ag at 2.22 to 2.30 Å", "N3": "3 O (2 at 1.25 and 1 at 1.27 Å)", "H1, H2, H3 and H4": "1 C at 1.08 to 1.09 Å"}, "lowest_mixture_of_other_formulas": [{"formula": "C3H3O3N3", "space_group": "C2/c", "share_of_atoms": 0.333, "formation_energy_eV_per_atom": -0.711, "structure_is_from": "the Materials Project"}, {"formula": "NH4HCO3", "space_group": "Pccn", "share_of_atoms": 0.278, "formation_energy_eV_per_atom": -0.965, "structure_is_from": "the Materials Project"}, {"formula": "C", "share_of_atoms": 0.222}, {"formula": "N2", "space_group": "P4_2/mnm", "share_of_atoms": 0.111, "formation_energy_eV_per_atom": -0.047, "structure_is_from": "the Materials Project"}, {"formula": "Ag", "share_of_atoms": 0.056}], "energy_above_that_mixture_meV_per_atom": 487}, "measured": ["Measured at 120 K: a = 10.804 Å, b = 9.887 Å, c = 14.460 Å and β = 94.03° (Oxtoby et al., Dalton Transactions, 2003; COD 7013627). The relaxed volume is 4.3% smaller. In the measured cell, the relaxed fractional coordinates put every atom but H within 0.06 Å of its measured place, and every H within 0.19 Å. A measured place of H is often rough, above all where it was found with X-rays, which hardly see H and put it too near the atom that it is bonded to."], "notes_on_the_results": {"notes": ["DFT reaches this structure both by itself and after a learned potential has taken the relaxation's first steps. No distortion of lower symmetry was looked for, except any that an order of spins or orbitals brings, so the crystal may be unstable against one.", "No moments survive from a start with parallel spins.", "The band gap is indirect, from Γ to the zone-boundary point k = (0.5, 0.5, −0.5). The least direct gap lies at Γ. Here k is in the reciprocal axes of the conventional cell."]}, "run_times": {"relaxation_and_ground_state": ["The learned potential PET-MAD, first guess at the structure, which DFT may not use (72 atoms): 36 s on 4 vCPUs (AMD EPYC).", "r²SCAN+rVV10 single point, 2 runs (72 atoms, 16 k-points, spin-polarised): 17 s each on 16 vCPUs (AMD EPYC).", "r²SCAN+rVV10 relaxation, 3 runs (72 atoms): from 19 s (50 k-points, 2 steps) to 44 s (16 k-points, 14 steps) on 16 vCPUs (AMD EPYC), summing to 89 s.", "r²SCAN+rVV10 single point with band energies, 3 runs (72 atoms, 16 k-points): from 18 s (bands at 15 k-points) to 23 s (bands at 37 k-points) on 16 vCPUs (AMD EPYC), summing to 64 s.", "Together these used 52 vCPU-minutes."]}}